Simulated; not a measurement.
{"material": "amorphous SiO₂/largely crystalline HfO₂ with an oxide layer of Yb", "family": "dipole layers between amorphous silica and largely crystalline hafnia", "design": {"dopant": "Yb", "codopant": null, "share": 50}, "added_cations_1e14_per_cm2": {"Yb": 7.26}, "method": "Learned potentials made this structure. NEP89 quenched the two films, and PET-MAD relaxed them, and then, with every mass set to 25 u, melted the middle of the stack at 5000 K, held it at 3200 K for 4.5 ps, cooled it to 1400 K in 9 ps and then to 100 K, and relaxed it. r²SCAN in VASP at 420 eV (PAW, Γ point, dipole correction) then relaxed it for up to 12 steps, towards 0.12 eV/Å. Atoms tagged 0 stayed where the potentials put them, and those tagged 2 moved as one body. A threshold shift is the vacuum step of a blank, which is the same stack with a layer of HfO₂, less this stack's. The learned potential is poor for open 4f shells, so it melted Lu in place of Yb, and only the DFT relaxation tells the two apart. There Yb is trivalent, with its 4f electrons held in the core, so their levels are left out of the gap. Our DFT code has no PAW file of Eu, Gd or Yb with 4f in the core, so VASP calculated these cells. The undoped ones are our DFT code's.", "check_against_measurements": "This method missed its check: for six elements, differences between mean shifts were 0.32 V off, where 0.25 was allowed and predicting no change gives 0.44. That supports a large change's direction, and not its size. The other quantities are unchecked. No measured shift was compared for Yb.", "limits": "There is no silicon channel, gate metal or fixed charge, and the layer was put at the interface by hand. The potentials have no explicit long-range electrostatics. PET-MAD's energies favour large dipoles more than r²SCAN's do, so it probably exaggerates differences between layers. The slab's free faces can set its gap. The melt's height is fixed by an assumed volume for each oxide, which the added thickness mostly repeats.", "note": "This is one small glass. Its step scatters from glass to glass by 0.6 to 1.2 V, depending on the layer, so only the mean of many is a prediction. A state's shares are of its weight inside VASP's PAW spheres, and another division would give other shares.", "zero_of_the_shifts": "The blank only adds HfO₂ to HfO₂, which should shift nothing, yet its vacuum step lies 0.26 ± 0.05 V from that of the stack with no layer, for an unknown cause. So the zero of these shifts is unsure by about that much, and those from the blank were mostly more negative than the measured ones.", "threshold_shift_of_all_cells_V": {"mean": -0.272, "standard_error": 0.088, "cells": 127, "mean_from_the_stack_with_no_layer": -0.004}, "r2SCAN": {"vacuum_step_hafnia_less_silica_eV": -2.658, "slab_gap_eV": 3.671, "highest_filled_state_shares": {"Si": 0.01, "O": 0.92, "Hf": 0.01, "Yb": 0.06}, "lowest_empty_state_shares": {"Si": 0.0, "O": 0.14, "Hf": 0.86, "Yb": 0.0}, "threshold_shift_V": 0.863, "largest_force_left_eV_per_angstrom": 0.617, "dopants": {"Yb": {"effective_coordination_number": 5.06, "oxygen_bond_angstrom": 2.202, "share_of_its_oxygens_on_Si": 0.36, "share_of_its_oxygens_on_Hf": 0.61}}, "Si_O_Si_bridges": 44, "oxygens_on_one_Si": 8, "O_O_bonds": 0}, "structure_from_the_learned_potentials": {"cell_angstrom": [10.5, 10.5, 29.0], "elements": "Si O O Si O O Si O O O O O O O O O O O Si Si O Si O O O O Si Si O O Si O O Si Si O Si O Si Si O O O O Si Si O O O O O O O Si Si O O O Si Si Si O O Si O O O Si O O O Si O O O O Hf O O O O Hf O O O O Hf O O O O O O Hf O Hf O O Hf O O O O Hf Hf Hf Hf Hf O Hf Hf Hf Hf O Hf Hf Hf O Hf O O O O Hf O Hf O O O O O O O O O O Hf O O Hf O Hf O O Yb O O Yb Yb O Yb O Yb O O O O Yb O Yb Yb O O O", "tags": "00100110100011011001000010011011101100100111100001101101110010010111010111121121111211222212122221221222112121112122112211122111221212221122211211111111111111111111", "positions_angstrom": [[9.808, 4.388, 6.017], [6.827, 3.411, 7.811], [9.946, 6.889, 12.07], [0.954, 9.727, 6.464], [6.502, 7.398, 5.468], [4.872, 6.7, 9.93], [2.998, 4.516, 9.219], [2.878, 5.903, 8.373], [8.792, 7.636, 9.775], [0.759, 0.532, 5.479], [5.803, 4.938, 6.02], [9.678, 7.114, 7.472], [4.944, 5.891, 12.614], [5.278, 1.518, 9.73], [9.866, 4.404, 7.632], [3.09, 8.411, 9.089], [9.95, 1.74, 11.625], [4.779, 7.23, 7.306], [6.358, 0.833, 6.452], [8.863, 0.603, 11.2], [8.28, 4.0, 5.623], [10.03, 7.358, 5.909], [0.396, 3.266, 5.524], [7.738, 0.859, 7.351], [6.421, 3.648, 10.389], [0.888, 8.255, 5.783], [6.811, 3.658, 6.214], [10.247, 7.321, 10.529], [3.388, 9.981, 11.062], [4.859, 0.7, 7.168], [0.089, 4.559, 9.092], [3.017, 7.416, 11.585], [5.755, 2.854, 12.865], [3.263, 0.778, 7.603], [5.72, 3.027, 9.06], [3.291, 4.861, 10.786], [3.914, 7.117, 8.649], [10.159, 9.804, 7.486], [6.924, 2.817, 11.696], [6.037, 6.415, 6.664], [4.265, 3.652, 8.63], [8.56, 7.657, 14.299], [8.177, 3.614, 12.35], [1.551, 3.822, 9.048], [4.091, 6.203, 11.306], [0.844, 1.93, 6.329], [7.196, 6.24, 7.822], [6.655, 10.052, 5.471], [10.175, 5.834, 5.342], [3.586, 1.925, 11.708], [0.345, 6.063, 9.684], [2.39, 1.992, 6.892], [0.897, 8.526, 10.546], [3.861, 0.945, 10.444], [7.415, 8.677, 5.866], [9.03, 9.926, 12.253], [0.127, 5.983, 14.642], [2.913, 1.024, 9.151], [9.21, 0.554, 7.998], [8.287, 7.394, 8.24], [4.195, 2.189, 13.188], [6.299, 2.237, 5.608], [8.869, 8.301, 5.221], [2.544, 8.633, 10.612], [10.222, 1.77, 7.529], [9.659, 3.869, 10.213], [7.379, 1.307, 11.404], [9.711, 3.336, 11.748], [7.6, 8.695, 7.508], [9.018, 0.349, 9.59], [2.43, 9.941, 7.132], [10.015, 7.18, 13.669], [6.256, 7.995, 20.009], [9.987, 1.61, 15.021], [2.661, 5.808, 19.836], [6.223, 9.054, 23.768], [2.819, 4.487, 18.14], [2.811, 0.256, 19.999], [2.724, 9.057, 23.769], [9.792, 2.853, 19.748], [0.966, 0.498, 18.061], [9.739, 9.53, 18.381], [8.058, 3.071, 18.067], [4.469, 6.652, 21.765], [9.881, 8.934, 16.478], [7.554, 0.464, 15.188], [4.467, 2.654, 23.341], [9.721, 6.615, 23.726], [0.971, 9.376, 21.956], [2.721, 3.802, 23.779], [1.233, 8.47, 18.583], [6.218, 1.361, 23.712], [4.301, 3.184, 17.836], [2.721, 10.491, 22.236], [0.963, 1.406, 21.756], [6.223, 10.492, 22.239], [4.467, 1.401, 21.756], [9.644, 5.495, 20.08], [9.722, 10.496, 22.242], [9.723, 9.059, 23.774], [9.618, 8.074, 19.901], [4.472, 9.374, 21.95], [7.971, 1.405, 21.76], [4.473, 7.908, 23.346], [8.025, 1.7, 19.649], [8.4, 2.015, 16.2], [0.968, 2.654, 23.346], [2.678, 9.796, 18.052], [6.216, 3.802, 23.769], [0.714, 6.862, 19.662], [4.695, 6.755, 19.759], [7.924, 6.854, 19.629], [7.974, 7.908, 23.347], [6.253, 0.375, 20.075], [6.219, 5.242, 22.245], [2.72, 5.243, 22.252], [6.222, 4.066, 17.841], [6.168, 2.83, 19.524], [0.972, 7.91, 23.351], [9.719, 1.363, 23.717], [0.497, 8.42, 14.096], [4.494, 0.46, 17.829], [9.459, 3.877, 16.194], [9.721, 5.245, 22.252], [7.974, 6.654, 21.764], [1.025, 1.815, 19.61], [6.456, 2.928, 16.078], [6.28, 5.475, 20.14], [7.972, 4.128, 21.959], [7.975, 9.377, 21.954], [4.764, 5.672, 18.072], [2.721, 6.615, 23.722], [4.13, 8.29, 18.541], [2.717, 1.36, 23.707], [0.97, 4.129, 21.964], [6.224, 6.612, 23.717], [4.438, 1.747, 19.54], [2.743, 8.774, 16.304], [4.466, 4.125, 21.954], [7.969, 2.656, 23.346], [9.718, 3.805, 23.778], [9.702, 4.347, 18.18], [1.08, 3.448, 17.992], [0.967, 6.656, 21.768], [5.531, 0.468, 15.701], [9.686, 0.317, 20.098], [0.268, 6.099, 17.855], [9.441, 10.026, 14.319], [0.972, 7.483, 16.113], [4.404, 0.872, 14.065], [0.519, 3.794, 14.768], [2.616, 5.735, 16.531], [7.57, 7.368, 16.137], [7.817, 5.659, 17.909], [5.915, 6.019, 15.665], [7.936, 8.335, 18.124], [8.248, 0.571, 17.906], [5.348, 4.631, 14.162], [3.579, 3.412, 14.061], [6.127, 9.453, 18.488], [4.272, 7.208, 16.511], [0.253, 3.915, 12.785], [5.876, 8.821, 16.329], [2.763, 2.886, 19.84]]}, "structure_after_r2SCAN": {"cell_angstrom": [10.5, 10.5, 29.0], "elements": "Si O O Si O O Si O O O O O O O O O O O Si Si O Si O O O O Si Si O O Si O O Si Si O Si O Si Si O O O O Si Si O O O O O O O Si Si O O O Si Si Si O O Si O O O Si O O O Si O O O O Hf O O O O Hf O O O O Hf O O O O O O Hf O Hf O O Hf O O O O Hf Hf Hf Hf Hf O Hf Hf Hf Hf O Hf Hf Hf O Hf O O O O Hf O Hf O O O O O O O O O O Hf O O Hf O Hf O O Yb O O Yb Yb O Yb O Yb O O O O Yb O Yb Yb O O O", "tags": "00100110100011011001000010011011101100100111100001101101110010010111010111121121111211222212122221221222112121112122112211122111221212221122211211111111111111111111", "positions_angstrom": [[9.808, 4.388, 6.017], [6.827, 3.411, 7.811], [10.226, 7.002, 11.857], [0.954, 9.727, 6.464], [6.502, 7.398, 5.468], [4.88, 6.705, 9.928], [3.01, 4.522, 9.235], [2.878, 5.903, 8.373], [8.83, 7.68, 9.742], [0.759, 0.532, 5.479], [5.803, 4.938, 6.02], [9.678, 7.114, 7.472], [4.936, 6.034, 12.647], [5.337, 1.545, 9.702], [9.866, 4.404, 7.632], [3.219, 8.485, 9.066], [9.954, 1.76, 11.766], [4.779, 7.23, 7.306], [6.358, 0.833, 6.452], [8.811, 0.683, 11.191], [8.28, 4.0, 5.623], [10.03, 7.358, 5.909], [0.396, 3.266, 5.524], [7.738, 0.859, 7.351], [6.436, 3.736, 10.368], [0.888, 8.255, 5.783], [6.811, 3.658, 6.214], [10.361, 7.396, 10.309], [3.46, 10.05, 11.06], [4.859, 0.7, 7.168], [0.114, 4.532, 9.056], [3.002, 7.478, 11.53], [5.77, 3.155, 12.85], [3.263, 0.778, 7.603], [5.741, 3.066, 9.053], [3.311, 4.898, 10.807], [3.914, 7.117, 8.649], [10.159, 9.804, 7.486], [6.98, 3.016, 11.713], [6.037, 6.415, 6.664], [4.265, 3.652, 8.63], [9.474, 7.903, 14.183], [8.295, 3.741, 12.334], [1.577, 3.802, 9.067], [4.094, 6.261, 11.308], [0.844, 1.93, 6.329], [7.196, 6.24, 7.822], [6.655, 10.052, 5.471], [10.175, 5.834, 5.342], [3.613, 2.07, 11.591], [0.378, 6.058, 9.553], [2.39, 1.992, 6.892], [0.974, 8.628, 10.291], [3.919, 1.0, 10.404], [7.415, 8.677, 5.866], [9.038, 9.959, 12.161], [1.202, 6.473, 14.091], [2.932, 1.046, 9.147], [9.21, 0.554, 7.998], [8.287, 7.394, 8.24], [4.236, 2.408, 13.038], [6.299, 2.237, 5.608], [8.869, 8.301, 5.221], [2.603, 8.724, 10.554], [10.222, 1.77, 7.529], [9.66, 3.788, 10.126], [7.373, 1.463, 11.472], [9.798, 3.402, 11.691], [7.6, 8.695, 7.508], [8.994, 0.463, 9.596], [2.43, 9.941, 7.132], [10.761, 7.537, 13.26], [7.088, 8.832, 19.321], [10.759, 2.192, 14.638], [3.438, 6.618, 19.245], [7.027, 9.944, 23.1], [3.599, 5.228, 17.54], [3.632, 1.077, 19.322], [3.528, 9.946, 23.102], [10.561, 3.654, 19.063], [1.792, 1.283, 17.424], [10.572, 10.334, 17.748], [8.792, 3.844, 17.418], [5.273, 7.541, 21.097], [10.884, 9.81, 15.87], [8.297, 1.138, 14.622], [5.272, 3.543, 22.674], [10.525, 7.505, 23.058], [1.775, 10.266, 21.288], [3.525, 4.692, 23.111], [2.074, 9.283, 18.046], [7.023, 2.25, 23.044], [5.051, 3.977, 17.027], [3.526, 11.381, 21.568], [1.767, 2.295, 21.089], [7.027, 11.381, 21.572], [5.271, 2.29, 21.088], [10.454, 6.326, 19.429], [10.526, 11.385, 21.574], [10.527, 9.948, 23.106], [10.427, 8.882, 19.23], [5.276, 10.264, 21.282], [8.776, 2.294, 21.092], [5.277, 8.797, 22.678], [8.774, 2.523, 18.991], [9.086, 2.73, 15.6], [1.773, 3.543, 22.678], [3.474, 10.558, 17.386], [7.02, 4.692, 23.101], [1.537, 7.651, 19.02], [5.497, 7.602, 19.142], [8.746, 7.667, 18.998], [8.778, 8.797, 22.679], [7.042, 1.206, 19.419], [7.023, 6.132, 21.577], [3.524, 6.132, 21.584], [6.991, 4.869, 17.098], [6.893, 3.663, 18.851], [1.776, 8.799, 22.683], [10.523, 2.253, 23.049], [1.131, 8.927, 13.416], [5.334, 1.19, 17.136], [10.21, 4.56, 15.608], [10.525, 6.135, 21.585], [8.778, 7.543, 21.096], [1.812, 2.622, 18.921], [7.128, 3.604, 15.47], [7.102, 6.358, 19.529], [8.776, 5.017, 21.291], [8.779, 10.266, 21.286], [5.473, 6.413, 17.582], [3.526, 7.504, 23.055], [4.92, 9.088, 17.908], [3.521, 2.25, 23.039], [1.774, 5.019, 21.296], [7.028, 7.502, 23.049], [5.244, 2.524, 18.841], [3.49, 9.39, 15.725], [5.271, 5.014, 21.286], [8.773, 3.546, 22.678], [10.523, 4.694, 23.111], [10.483, 5.101, 17.528], [1.86, 4.18, 17.362], [1.771, 7.546, 21.101], [6.263, 0.955, 15.028], [10.507, 1.157, 19.435], [1.22, 6.809, 17.212], [10.223, 10.671, 13.84], [1.744, 8.177, 15.454], [4.59, 1.104, 13.878], [1.34, 4.231, 14.241], [3.632, 6.19, 15.719], [8.176, 7.812, 15.684], [8.641, 6.396, 17.328], [6.586, 6.348, 15.364], [8.78, 9.076, 17.42], [8.972, 1.308, 17.316], [5.28, 4.896, 14.328], [3.483, 3.562, 13.905], [7.005, 10.26, 17.834], [5.007, 7.89, 15.942], [0.475, 4.124, 12.442], [6.615, 9.404, 15.708], [3.596, 3.69, 19.131]]}, "run_times": ["melt and quench of 2 cells with the learned potential PET-MAD, 64 runs (164 atoms): 2,050 to 5,884 s each on 4 vCPUs (AMD EPYC, Intel Xeon).", "r²SCAN relaxation in VASP, 128 runs (164 atoms): 921 to 14,231 s each on 16 vCPUs (AMD EPYC, Intel Xeon).", "HSE06 single point in VASP, 4 runs (164 atoms): 1,206 to 1,840 s each on 16 vCPUs (AMD EPYC)."]}